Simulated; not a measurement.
{"formula": "V2MoFe", "space_group": "P4/mmm", "property": "plasma frequency and Fermi velocity", "method": {"name": "r²SCAN", "program": "The DFT code and BoltzTraP2 26.3.1", "known_error": "In our tests on 28 metals, its plasma frequencies missed the measured ones by 13% in the median and were mostly too high, most of all in the magnets Fe and FeSn, at 1.7 and 2.6 times the measured."}, "notes": ["BoltzTraP2 interpolated the bands from 855 irreducible k-points. The sums over the Fermi surface are at 300 K, without spin–orbit coupling. The plasma frequency is Drude's, unscreened. All electrons are taken to have one mean free path λ, which isn't calculated. Correlations that make electrons heavier are left out.", "These are the figures of the magnetic order that is given, and can change much with that order.", "The remaining notes are on the crystal's structure and ground state.", "r²SCAN puts the magnetic metals Cr, Fe and Co too low in energy beside many of their compounds, so one that has been made can seem unstable, most of all where that element is among its competing phases.", "r²SCAN can give a metal moments that are too large, or that the real one lacks, and can choose the wrong order."], "structure": {"cell": {"a": 4.215, "c": 3.037}, "sites": [["V", "2e", 0, 0.5, 0.5], ["Mo", "1a", 0, 0, 0], ["Fe", "1c", 0.5, 0.5, 0]], "relaxed_in": "r²SCAN", "starting_structure": "a calculated one from the Open Quantum Materials Database"}, "values": {"plasma_frequency_eV": 5.63, "rms_fermi_velocity_1e5_m_per_s": 5.17, "resistivity_times_mean_free_path_1e-16_ohm_m2": 8.77, "lowest_plasma_frequency_eV": 5.59, "highest_plasma_frequency_eV": 5.73, "resistivity_times_mean_free_path_along_best_axis_1e-16_ohm_m2": 8.71, "resistivity_times_mean_free_path_along_worst_axis_1e-16_ohm_m2": 8.92, "spin_polarisation_of_current_percent": -19}, "ground_state": {"method": "r²SCAN", "program": "dft", "energy_above_hull_meV_per_atom": 39, "magnetic_order": "ferrimagnetic"}, "notes_on_the_results": {"notes": ["The plasma frequency is 5.59 eV in the ab plane and 5.73 along c, with a root mean square of 5.63.", "The resistivity times λ is 8.71 × 10⁻¹⁶ Ω m² in the ab plane and 8.92 along c, with a harmonic mean of 8.77.", "The mean plasma frequency is 3.58 eV for the majority spin and 4.35 eV for the minority spin, which add in squares. In these sums the two spins have 0.37 and 0.24 states per eV and atom, with root-mean-square velocities of 4.23 and 6.35 × 10⁵ m/s. With one relaxation time, the current's spin polarisation is 19%, in favour of the minority spin.", "The remaining notes are on the crystal's structure and ground state.", "Another structure of this formula, one built by analogy with a form of V₂CrFe, in space group Fm-3m, lies 7 meV per atom below the crystal."]}, "run_times": {"this_property": ["r²SCAN single point with band energies (4 atoms, 3,630 k-points, bands at 135 k-points, spin-polarised): 23 s on 4 vCPUs (Intel Xeon).", "r²SCAN single point with band energies, 4 runs (4 atoms, 3,630 k-points, spin-polarised): from 8 s (bands at 320 k-points) to 18 s (bands at 855 k-points) on 16 vCPUs, summing to 47 s.", "BoltzTraP2, band interpolation and Boltzmann transport, 3 runs (4 atoms): from 15 s (12 bands, 135 irreducible k-points) to 23 s (13 bands, 855 irreducible k-points) on 4 vCPUs (Intel Xeon), summing to 54 s.", "Together these used 18 vCPU-minutes."]}}